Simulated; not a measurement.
{"formula": "Ge2SiS4", "space_group": "P2_1/c", "property": "point defect", "of": {"defect": "S on Ge's site", "site": ["Ge", "4e", 0.0347, 0.1679, 0.2803]}, "method": {"name": "DD-RSH-CAM supercell at one k-point, with the atoms held where r²SCAN+rVV10 left them after a search in PBEsol, and corrected for its size", "program": "VASP 6.6.1, with our DFT code for the band gap and the permittivities, and pydefect 0.10.1 for the correction"}, "notes": ["Charges from +2 to −2 were calculated, in a supercell of 56 atoms whose images lie 10.9 Å apart. There, at one mean-value k-point, away from Γ, VASP relaxed 20 defect structures with PBEsol, and then, with r²SCAN+rVV10, the best at each charge that the defect held. A relaxation stops, often at its first step in the second functional, once it is predicted to gain under 4 meV more in the first or 8 meV in the second, and that gain is counted. One that runs out of steps may have up to 50 meV left. The size correction (after Kumagai and Oba) uses a static permittivity of 11.1 to 12.5 by axis. Of two sites it is on the one that is lowest at a charge of +2, by 0.38 eV in PBEsol. Its other charges were started only there, and on another site its levels may differ.", "Only the nearest neighbours are listed, so longer bonds may be left out.", "The remaining notes are on the crystal's structure and ground state.", "The gap in r²SCAN+rVV10 is typically 20 to 30% too narrow, by our tests."], "caution": "Some of these results are doubtful; see the notes after them.", "values": {"host_band_gap_eV": 3.39, "stable_charges": [2, 0, -2], "transition_levels": [{"charges": "+2/0", "above_valence_band_eV": 0.7, "below_conduction_band_eV": 2.69}, {"charges": "0/-2", "above_valence_band_eV": 1.74, "below_conduction_band_eV": 1.65}]}, "structure": {"cell": {"a": 8.015, "b": 8.38, "c": 10.923, "beta": 117.37}, "sites": [["Ge", "4e", 0.0347, 0.1679, 0.2803], ["Ge", "4e", 0.4754, 0.747, 0.9026], ["Si", "4e", 0.1997, 0.7179, 0.5298], ["S", "4e", 0.0659, 0.1902, 0.6043], ["S", "4e", 0.1939, 0.6237, 0.7101], ["S", "4e", 0.2487, 0.5411, 0.4064], ["S", "4e", 0.4319, 0.6296, 0.0857]], "relaxed_in": "r²SCAN+rVV10", "starting_structure": "a guess, made by putting other elements into another crystal's structure, and relaxing or resizing it with learned potentials"}, "ground_state": {"method": "r²SCAN+rVV10", "program": "our DFT code", "energy_above_hull_meV_per_atom": 56, "magnetic_order": "none"}, "notes_on_the_results": {"notes": ["VASP then ran DD-RSH-CAM on five of the defect's structures and on the perfect cell, with the atoms held. Those are the states that were stable in r²SCAN or might become so, and the hybrid hasn't tested any other charge. The valence-band top is the perfect cell's highest level, moved by r²SCAN's step from its k-point to the true top, and the gap of 3.4 eV is DD-RSH-CAM's by our DFT code. DD-RSH-CAM's share of exact exchange falls from 100% at short range to 16% at long range, which is the inverse of the crystal's electronic permittivity, and is half way between at 0.4 Å.", "As the Fermi level rises through the gap, the defect's charge goes from +2 to 0, then −2. (+2/0) lies 0.70 eV above the valence-band top and 2.69 eV below the conduction-band bottom. It takes more than one electron at once (negative U), and there the charge +1 lies 0.13 eV higher. (0/−2) lies 1.74 eV above the valence-band top and 1.65 eV below the conduction-band bottom. It takes more than one electron at once (negative U), and there the charge −1 lies 0.29 eV higher.", "Counting from the valence-band top, the study from r²SCAN+rVV10's energies, in HSE06's gap of 3.0 eV, has (+2/0) at 0.40 eV; (0/−2) at 1.42 eV. That puts (+2/0) 2.64 eV and (0/−2) 1.63 eV below HSE06's conduction-band bottom.", "At a charge of +2, it has 3 S at 2.08 to 2.12 Å, where Ge had 3 S at 2.37 to 2.57 Å, and lies 0.7 Å off the site, and one Ge atom has moved 1.3 Å away from the defect's site. At a charge of 0, it has 2 S at 2.03 to 2.13 Å, where Ge had 3 S at 2.37 to 2.57 Å (of which 1 S is now 3.17 Å away), and lies 0.4 Å off the site. At a charge of −2, it has 1 S at 2.08 Å and 1 Ge at 2.31 Å, where Ge had 3 S at 2.37 to 2.57 Å (of which 2 S are now 3.23 to 3.36 Å away), and lies 0.5 Å off the site, and one Ge atom has moved 1.2 Å towards the defect's site.", "At a charge of +2, DD-RSH-CAM leaves a force of 0.8 eV/Å, net of any in the perfect cell, on an atom, so that state might gain up to some tenths of an eV by relaxing.", "At a charge of −2 at least one starting structure didn't settle, or rearranged the whole cell, and is left out."], "on_the_method": {"known_error": "This sort of defect wasn't checked systematically, but donors' levels deeper than 0.1 eV were 0.4 eV from measured ones on average, and anion vacancies' 0.2 eV."}}, "run_times": {"this_property": ["Our DFT code, r²SCAN DFPT permittivity and Born charges with their ground state (28 atoms, 24 k-points, further k-points of its own for the field's response): 54 s on 16 vCPUs (AMD EPYC).", "Our DFT code, RPA@r²SCAN dielectric matrix at one q-point with its ground state (28 atoms, 1 k-point, 2,718 empty bands, 100 eV screening cutoff): 83 s on 16 vCPUs (AMD EPYC).", "Our DFT code, DD-RSH-CAM single point (28 atoms, 20 k-points): 2.9 min on 32 vCPUs (AMD EPYC).", "Our DFT code, DD-RSH-CAM's screened stand-in single point with band energies (28 atoms, 20 k-points, bands at 3 k-points): 4.5 min on 32 vCPUs (AMD EPYC).", "Our DFT code, r²SCAN single point (28 atoms, 16 k-points): 12 s on 4 vCPUs (AMD EPYC).", "Our DFT code, r²SCAN single point (28 atoms, 60 k-points): 12 s on 16 vCPUs (AMD EPYC).", "Our DFT code, r²SCAN single point with band energies, 3 runs (28 atoms, 16 k-points): from 14 s (bands at 34 k-points) to 20 s (bands at 50 k-points) on 16 vCPUs (AMD EPYC), summing to 51 s.", "Our DFT code, HSE06 single point with band energies (28 atoms, 20 k-points, bands at 3 k-points): 3.9 min on 32 vCPUs (AMD EPYC).", "Our DFT code, r²SCAN single point with band energies (28 atoms, 30 k-points, bands at 4 k-points): 8 s on 16 vCPUs (AMD EPYC).", "Our DFT code, r²SCAN DFPT Γ-point phonons, permittivity and Born charges with their ground state (28 atoms, 24 k-points, further k-points of its own for the field's response): 1.9 min on 16 vCPUs (AMD EPYC).", "pydefect, finite-size charge corrections, 23 runs: 1 to 3 s each on 4 vCPUs, summing to 46 s.", "Its runs, timed or not, include those on the perfect crystal, and the semilocal search for the defect's structures."]}}